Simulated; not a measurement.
{"formula": "Sc3Fe", "space_group": "Pnma", "property": "magnetic ground state among collinear orders", "method": {"name": "r²SCAN", "program": "dft", "known_error": "On metals of V to Ni other than oxides and halides in our tests, it told rightly whether a magnet has a net moment or is an antiferromagnet in 82 of 96, made strong magnets' net moments 14% too large on average, and gave moments to 13 of 22 that have no magnetic order. Its competing phases and elements may have used any of our builds. Put on one zero, their energies agreed within 0.13 meV per atom in nine of ten, but about one magnetic run in fifty ended in another state."}, "notes": ["The moments are spins alone, and a site's is that within a sphere whose radius is about 0.4 of its atom's shortest bond.", "A label such as Sc1 counts that element's sites, in the structure's order.", "r²SCAN puts the magnetic metals Cr, Fe and Co too low in energy beside many of their compounds, so one that has been made can seem unstable, most of all where that element is among its competing phases.", "Plain r²SCAN's moments in the antiferromagnetic metals that we tested were about right where the measured ones are large, but 1 to 2 μB too high where those are about 2 μB or less. Plain r²SCAN also gives moments, small or large, to many metals that have no magnetic order."], "caution": "Some of these results are doubtful; see the notes after them.", "values": {"magnetic_order": "antiferromagnetic", "kind_of_order_is_decided_in_this_method": true, "net_moment_μB_per_formula_unit": 0.0, "site_moments_μB": {"Sc1": [0.4, -0.4], "Sc2": [0.05, -0.05], "Fe": [2.15, -2.15]}, "list_of_orders": [{"order": "spins opposed in all of the Fe–Fe pairs at 4.20 Å and all at 4.45 Å", "energy_meV_per_magnetic_atom": -50}, {"order": "the ground state's order (spins opposed in none of the Fe–Fe pairs at 4.20 Å and all at 4.45 Å)", "energy_meV_per_magnetic_atom": -35}, {"order": "spins opposed in none of the Fe–Fe pairs at 4.20 Å and half at 4.45 Å", "energy_meV_per_magnetic_atom": -28}, {"order": "spins opposed in all of the Fe–Fe pairs at 4.20 Å and half at 4.45 Å", "energy_meV_per_magnetic_atom": -23}, {"order": "parallel spins on Fe", "energy_meV_per_magnetic_atom": 0}]}, "structure": {"cell": {"a": 6.523, "b": 8.524, "c": 5.979}, "sites": [["Sc", "4c", 0.0312, 0.25, 0.1086], ["Sc", "8d", 0.1859, 0.0501, 0.6727], ["Fe", "4c", 0.4025, 0.25, 0.9588]], "relaxed_in": "r²SCAN", "starting_structure": "a calculated one from the Alexandria database"}, "ground_state": {"method": "r²SCAN", "program": "dft", "energy_above_hull_meV_per_atom": 111}, "notes_on_the_results": {"notes": ["By their coarse meshes of k-points, the list's energies can be several meV off.", "Another structure of this formula, one built by analogy in space group Pnma too but with its atoms arranged differently, lies 15 meV per atom below the crystal.", "Spins are parallel out to 4.11 Å, and opposed in all of the Fe–Fe pairs at 4.48 Å and in none at 4.77 Å. The spins form alternating (010) layers, 4.3 Å apart.", "This is the lowest state found from 19 collinear starts. The list's distances and energies, per Fe, are from rougher runs with fewer k-points, on the structure relaxed from parallel spins. With the two compared states relaxed and with the full k-points, this state lies 54 meV per Fe below the state whose large Fe spins are parallel. The order that is lowest in the list ends 1.2 meV per Fe above this one. The list leaves out further states, from −20 up."]}}